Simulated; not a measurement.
{"formula": "Al3O3N", "space_group": "R-3m", "property": "point defect", "of": {"defect": "Cr on Al's site", "site": ["Al", "9d", 0.5, 0, 0.5]}, "method": {"name": "r²SCAN supercell at one k-point, searched from several starting structures in PBEsol, relaxed in VASP, given its energies by single points in our DFT code, corrected for its size, and set against HSE06's band edges", "program": "VASP 6.6.1 for the supercells' structures, with our DFT code for their energies, our DFT code for the band edges and the permittivity, and pydefect 0.10.1 for the correction", "known_error": "Twenty-nine levels of Ti to Cu, nearly all in tetrahedral semiconductors, were 0.2 eV from measured ones on average, but both in gaps of over 3.5 eV were 0.8 too high; formation energies were 0.5 eV off for Schottky and Frenkel pairs, nearly all in halides, and a like calculation of neutral oxygen vacancies was 0.8 eV off. All those tests but the oxygen vacancies' had VASP's energies for the supercells, and not our DFT code's. The cells weren't relaxed again in our DFT code, which would usually change the energies only slightly. A capture's relaxation and emission peak are more sensitive to that."}, "notes": ["The remaining notes are on the crystal's structure and ground state.", "The gap in r²SCAN is typically 20 to 30% too narrow, by our tests."], "caution": "Some of these results are doubtful; see the notes after them.", "values": {"host_band_gap_eV": 5.85, "stable_charges": [2, 1, 0, -1], "further_charges_may_be_stable": true, "transition_levels": [{"charges": "+2/+1", "above_valence_band_eV": 0.29, "below_conduction_band_eV": 5.56}, {"charges": "+1/0", "above_valence_band_eV": 1.58, "below_conduction_band_eV": 4.28}, {"charges": "0/-1", "above_valence_band_eV": 5.18, "below_conduction_band_eV": 0.67}], "formation_energy_with_fermi_level_at_valence_band_top_eV": {"+3": -0.31, "+2": -1.25, "+1": -0.96, "0": 0.62, "-1": 5.8}, "formation_energy_with_fermi_level_in_mid_gap_eV": 0.62, "growth_for_these_energies": {"favours_the_defect": "most", "chemical_potentials_from_elements_at_0_K_eV": {"Cr": 0.0, "Al": -1.54}, "in_equilibrium_with": ["the phases into which the crystal would decompose, in its place", "solid AlN from the Materials Project", "solid CrN from the Materials Project"]}, "unpaired_electrons": {"+2": 1, "+1": 2, "0": 3, "-1": 4}, "capture_of_a_carrier": {"charge_before": 1, "captures": "electron", "zero_phonon_line_eV": 4.28, "relaxation_energy_eV": 0.88, "mean_phonon_energy_meV": 92, "huang_rhys_factor": 9.6, "classical_barrier_to_nonradiative_capture_eV": 3.25, "emission_peak_if_radiative_eV": 3.39, "emission_width_at_300_K_eV": 0.69}}, "structure": {"cell": {"a": 5.617, "c": 13.954}, "sites": [["Al", "3a", 0, 0, 0], ["Al", "6c", 0, 0, 0.3675], ["Al", "9d", 0.5, 0, 0.5], ["O", "18h", 0.1579, 0.8421, 0.0826], ["N", "6c", 0, 0, 0.2376]], "relaxed_in": "r²SCAN", "starting_structure": "a calculated one from the Materials Project"}, "ground_state": {"method": "r²SCAN", "program": "our DFT code", "energy_above_hull_meV_per_atom": 57, "magnetic_order": "none"}, "notes_on_the_results": {"notes": ["Charges from +3 to −3 were calculated, in a supercell of 84 atoms whose images lie 9.8 Å apart. There, at one mean-value k-point, away from Γ, VASP relaxed 42 defect structures with PBEsol, and then, with r²SCAN, the best at each charge that the defect held. A relaxation stops, often at its first step in the second functional, once it is predicted to gain under 4 meV more in the first or 8 meV in the second, and that gain is counted. One that runs out of steps may have up to 50 meV left. The size correction (after Kumagai and Oba) uses a static permittivity of 9.6 to 10.2 by axis. Of the two sites on which it settled, it is on the one that is lowest at a charge of +3, by 1.54 eV in PBEsol. Its other charges were started only there, and on another site its levels may differ.", "Aligned by the mean electrostatic potential, HSE06's valence-band top lies 0.78 eV below r²SCAN's, and its conduction-band bottom 0.06 eV above r²SCAN's, whose gap is 5.01 eV with the supercell's settings. Unless it is said below, a deep level stays put while those edges move, so its depth changes by that edge's shift.", "The formation energies and levels are from single points in our DFT code with r²SCAN, at the same k-point, on the structures that VASP relaxed: the perfect cell's and the defect's at charges of +3, +2, +1, 0, −1, −2 and −3. The elements' energies are our DFT code's too, as the chemical potentials are. The structures, the spins, the orbitals that decide which states count and the relaxation that follows a capture are VASP's. So are r²SCAN's own gap and band edges above, and the energy by which the perfect crystal traps a carrier, which therefore compares only roughly with the energies here.", "At a charge of +2, with one unpaired electron and 75% of the atoms' spin on one Cr, it has 2 N at 1.81 to 1.84 Å and 4 O at 1.93 to 2.03 Å, where Al had 2 N at 1.90 Å and 4 O at 1.97 Å. At a charge of +1, with two unpaired electrons and 90% of the atoms' spin on one Cr, it has 2 N at 1.90 Å and 4 O at 1.98 Å, where Al had 2 N at 1.90 Å and 4 O at 1.97 Å. At a charge of 0, with three unpaired electrons and 98% of the atoms' spin on one Cr, it has 2 N at 1.99 Å and 4 O at 2.01 Å, where Al had 2 N at 1.90 Å and 4 O at 1.97 Å. At a charge of −1, with four unpaired electrons and 96% of the atoms' spin on one Cr, it has 2 N at 2.03 Å and 4 O at 2.14 Å, where Al had 2 N at 1.90 Å and 4 O at 1.97 Å.", "These energies put the crystal 57 meV per atom above its competing phases of other formulas, so it is taken as level with them, which narrows the chemical potentials' range or fixes them.", "At a charge of +1 the defect can capture an electron from the conduction-band bottom, which frees 4.28 eV. The atoms then move, by 0.8 amu^½ Å in mass-weighted distance, and give 0.88 eV to phonons, so the emission peaks at 3.39 eV. Of that relaxation, 0.42 eV is the correction for the cell's size, mostly for the ions' polarisation beyond it. The motion and its forces are only those within the cell. By the forces that set off that motion, the phonons' mean energy is 92 meV, and so the Huang–Rhys factor is 9.6. That makes the band 0.67 eV wide at half its height in the cold, and 0.69 eV at 300 K. The two states' parabolas cross 3.2 eV up, which is the classical barrier to capture without light. Any error in HSE06's gap passes into these energies. Stiff modes rule the phonons' mean energy, so the Huang–Rhys factor is a lower bound. This isn't the light of a transition within Cr's own d or f shells, which wasn't calculated. In our tests in GaN, this method's emission peaks were 0.15 to 0.9 eV too low.", "At a charge of +1 at least one starting structure didn't settle, or rearranged the whole cell, and is left out. It didn't settle on every site, so a lower one may have been missed. Where Cr has a partly filled d or f shell, its levels are less sure, since r²SCAN misplaces such a shell. At a charge of +3 a state with two unpaired electrons lay lowest in PBEsol, but had some of its charge in a band. So the one that was kept, with no unpaired electrons, may be an excited state, and that charge more stable than it seems. That near the valence-band top, and at so high a charge, (+2/+1) may not lie in the gap at all, given the error of the correction for the cell's size.", "With the Fermi level at the valence-band top, the formation energy is 12.78 eV at a charge of −2 and 20.54 eV at −3. By these runs those charges are never stable, and in a larger cell the defect may not keep them.", "N₂ and O₂ are taken as no richer than at 1000 K and 1 bar, and all else is at 0 K. With the Fermi level less than 0.96 eV above the valence-band top, or less than 0.05 eV below the conduction-band bottom, its energy is below zero, so it would form until it had pushed the Fermi level back. No growth is in equilibrium with so unstable a crystal. Its own atoms' chemical potentials are on average 0.06 eV higher than those that are used, and one element's may be many times that, which would shift the formation energies, but not the levels.", "At a charge of +3, where it isn't stable, the last carriers may be the band's own, which only so small a cell holds near the defect. The size correction reaches 2.0 eV, so the energy at a charge of +3 is less sure. The level (+2/+1) lies inside r²SCAN's own valence band, and would leave the gap if it moved with that edge to HSE06's. By this method, the last hole at a charge of +2 is bound hardly more deeply, if at all, than one that traps itself in the perfect crystal, which gains 0.80 eV with its self-interaction avoided. So it may belong or pass to the host, and that charge may not be stable. Only the nearest neighbours are listed, so longer bonds may be left out. HSE06 often makes so wide a gap too narrow, by a few tenths of an eV or, in the widest, by over 2 eV, so levels may lie further from one edge or both than is given, and one just inside the true gap may be missed. The edges' error also passes into the formation energies of charged states, and of those with a shallow or localised carrier.", "Another form of this crystal is 4 meV per atom lower, so this one may be unstable to a distortion that this supercell can't hold."]}, "run_times": {"this_property": ["Our DFT code, r²SCAN single point (14 atoms, 4×4×4 k-mesh): 5 s on 4 vCPUs (AMD EPYC).", "Our DFT code, HSE06 single point (14 atoms, 50 k-points): 9 s on 16 vCPUs (AMD EPYC).", "Our DFT code, r²SCAN single point with band energies (14 atoms, 5×5×5 k-mesh, bands at 4 k-points): 9 s on 4 vCPUs (AMD EPYC).", "Our DFT code, r²SCAN DFPT Γ-point phonons, permittivity and Born charges with their ground state (14 atoms, 4×4×4 k-mesh, further k-points of its own for the field's response): 13 s on 16 vCPUs (AMD EPYC).", "pydefect, finite-size charge corrections, 45 runs: 2 to 9 s each on 4 vCPUs, summing to 2.8 min.", "Our DFT code, r²SCAN single point, 8 runs (84 atoms, 1 k-point): from 16 s to 62 s (spin-polarised, charged cell) on 4 vCPUs (Intel Xeon), summing to 5.8 min.", "Its runs, timed or not, include those on the perfect crystal, and any on an element, but not those behind its hull of competing phases."]}}